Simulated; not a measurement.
{"formula": "MnCr2S4", "space_group": "Fd-3m", "property": "sound speeds, the Debye temperature, and rough estimates of the thermal conductivity", "method": {"name": "Christoffel's equation for sound, starting from the crystal as relaxed in AM05", "program": "VASP 6.6.1", "run_in": "AM05", "by_quantity": ["Debye temperature, longitudinal speed of sound, transverse speed of sound: AM05, from the elastic constants"], "in_general": "The elastic constants, from strained cells in the ground state's own method, give the speeds and the Debye temperature. Cahill's model gives the conductivity of a glass, and Slack's formula a rough one for the crystal, with no scattering calculated and the anharmonicity guessed from Poisson's ratio. In our test on 51 measured crystals, with r²SCAN's elastic constants, Slack's was typically off by a factor of 2.6, either way. The ground state's own program gives the stresses. Our own scripts fit the elastic constants to them, and apply the published formulas.", "caveats": ["The ground state's runs didn't search the filling of the open d or f shell, so a state of lower energy, perhaps with a gap, may have been missed."]}, "structure": {"origin_choice": 2, "cell": {"a": 9.876}, "sites": [["Mn", "8a", 0.125, 0.125, 0.125], ["Cr", "16d", 0.5, 0.5, 0.5], ["S", "32e", 0.2609, 0.2609, 0.2609]], "relaxed_in": "AM05", "starting_structure": "a measured one from the Crystallography Open Database"}, "values": {"longitudinal_sound_speed_of_a_polycrystal_in_km/s": 5.65, "shear_sound_speed_of_a_polycrystal_in_km/s": 2.96, "Debye_mean_of_the_sound_speeds_in_km/s": 3.31, "highest_sound_speed_in_any_direction_in_km/s": 5.81, "lowest_sound_speed_in_any_direction_in_km/s": 2.65, "acoustic_impedance_of_a_polycrystal_in_MRayl": 22.4, "Debye_temperature_from_the_elastic_constants_in_K": 381, "least_lattice_thermal_conductivity_at_300_K_by_Cahill's_model_in_W/(m_K)": 0.86, "lattice_thermal_conductivity_at_300_K_by_Slack's_formula_in_W/(m_K)": null}, "notes_on_the_results": {"notes": ["Sound, from the elastic constants by VASP's AM05: in a polycrystal 5.65 km/s lengthwise and 2.96 in shear, from a bulk modulus of 80.0 GPa, a shear modulus of 34.8 GPa and a density of 3.96 g/cm³. Its acoustic impedance is 22.4 MRayl.", "The three waves' speeds in km/s are 5.44, 3.19 and 3.19 along a. Over all directions they range from 2.65 to 5.81.", "Debye temperature: 381 K, from a mean speed of 3.31 km/s, which is over the single crystal's directions and weights the slowest waves most.", "Cahill's model gives 0.86 W/(m K) at 300 K for the conductivity that its lattice would have as a glass, which is roughly the least that it could have.", "In AM05 it is a metal, whose electrons carry and scatter heat, so Slack's estimate is left out."]}, "run_times": {"this_calculation": ["The learned potential PET-OMat, finite-difference Hessian to precondition DFT's relaxation, 3 runs (14 atoms): 8 to 9 s each on 4 vCPUs (Intel Xeon), summing to 25 s.", "VASP, AM05 relaxation in a fixed cell for the elastic constants, 3 runs (14 atoms, 9×9×9 k-mesh, spin-polarised): from 4.7 min (1 step) to 38 min (3 steps) on 16 vCPUs, summing to 73 min.", "Together these used 19 vCPU-hours."]}}